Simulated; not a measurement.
{"series": "The ions of Zr(NMe2)X2, in the gas", "what_changes": "the ligand X", "about": "These values are gathered from the members' own records, and the series may have further members that aren't given here. A pair of members is compared in the methods that have both. The methods disagree on it if two put it in opposite orders, each by more than any stated margin, and it's otherwise too close to tell if one is within that margin. Signs are counted likewise. A percentage is null where the mean size is within the margin. Agreement between methods doesn't show that they're right.", "quantities": [{"quantity": "the vertical ionisation energy, in eV", "methods_and_checks": ["Single points in PySCF, in a triple-zeta basis with diffuse functions (quadruple zeta for CCSD(T)), on ωB97X-D3(BJ) structures, with a shared spin–orbit shift and, unless the value is vertical, zero-point energy. A member may never have been made. The check that follows covers only the members that are marked as within it. On 24 measured vertical ionisation energies of transition metals' compounds (d⁰ and d¹⁰ halides and oxides, metallocenes and two carbonyls), ωB97M-V is off by a mean of 0.22 eV (2.3%), which passes the limit of 5% that was set beforehand, as do its trends."], "members": [{"member": "ZrF2(NMe2) (X = F)", "ωB97M-V": 6.8, "PBE0-D3(BJ)": 6.83, "r²SCAN-D4": 6.79, "B2GP-PLYP-D3(BJ)": 6.77, "CCSD(T)": 6.81}, {"member": "ZrCl2(NMe2) (X = Cl)", "ωB97M-V": 6.93, "PBE0-D3(BJ)": 6.9, "r²SCAN-D4": 6.87, "B2GP-PLYP-D3(BJ)": 6.84, "CCSD(T)": 6.91}, {"member": "Zr(NH2)2(NMe2) (X = NH2, amido)", "ωB97M-V": 5.56, "PBE0-D3(BJ)": 5.57, "r²SCAN-D4": 5.56, "B2GP-PLYP-D3(BJ)": 5.52, "CCSD(T)": 5.61}, {"member": "Zr(NMe2)(OH)2 (X = OH, hydroxo)", "ωB97M-V": 5.96, "PBE0-D3(BJ)": 5.98, "r²SCAN-D4": 5.97, "B2GP-PLYP-D3(BJ)": 5.92, "CCSD(T)": 5.98}], "agreement": {"margin": 0.05, "all methods": {"on_each_member's_sign": {"agree": 4, "disagree": 0}, "on_each_pair's_order": {"agree": 6, "disagree": 0}}, "PBE0-D3(BJ) against ωB97M-V": {"on_each_member's_sign": {"agree": 4, "disagree": 0}, "on_each_pair's_order": {"agree": 6, "disagree": 0}, "mean_difference": 0.0075, "mean_absolute_difference_as_percent_of_the_mean_size": 0.4, "mean_absolute_difference_in_changes_between_members_as_percent_of_their_mean_size": 3.8}, "r²SCAN-D4 against ωB97M-V": {"on_each_member's_sign": {"agree": 4, "disagree": 0}, "on_each_pair's_order": {"agree": 6, "disagree": 0}, "mean_difference": -0.015, "mean_absolute_difference_as_percent_of_the_mean_size": 0.3, "mean_absolute_difference_in_changes_between_members_as_percent_of_their_mean_size": 4.4}, "B2GP-PLYP-D3(BJ) against ωB97M-V": {"on_each_member's_sign": {"agree": 4, "disagree": 0}, "on_each_pair's_order": {"agree": 6, "disagree": 0}, "mean_difference": -0.05, "mean_absolute_difference_as_percent_of_the_mean_size": 0.8, "mean_absolute_difference_in_changes_between_members_as_percent_of_their_mean_size": 3.6}, "CCSD(T) against ωB97M-V": {"on_each_member's_sign": {"agree": 4, "disagree": 0}, "on_each_pair's_order": {"agree": 6, "disagree": 0}, "mean_difference": 0.015, "mean_absolute_difference_as_percent_of_the_mean_size": 0.4, "mean_absolute_difference_in_changes_between_members_as_percent_of_their_mean_size": 4.4}}}, {"quantity": "the adiabatic ionisation energy, in eV", "methods_and_checks": ["Single points in PySCF, in a triple-zeta basis with diffuse functions (quadruple zeta for CCSD(T)), on ωB97X-D3(BJ) structures, with a shared spin–orbit shift and, unless the value is vertical, zero-point energy. A member may never have been made. Each ion has the lowest form that any start reached. Other isomers weren't searched for, and may lie lower. The check that follows covers only the members that are marked as within it. On 23 measured adiabatic ionisation energies of transition metals' compounds (small oxides, carbonyls, Cp compounds and three monofluorides), ωB97M-V is off by a mean of 0.22 eV (2.9%), which passes the limit of 5% that was set beforehand, as do its trends."], "members": [{"member": "ZrF2(NMe2) (X = F)", "ωB97M-V": 6.66, "PBE0-D3(BJ)": 6.68, "r²SCAN-D4": 6.67, "B2GP-PLYP-D3(BJ)": 6.65, "CCSD(T)": 6.69}, {"member": "ZrCl2(NMe2) (X = Cl)", "ωB97M-V": 6.82, "PBE0-D3(BJ)": 6.78, "r²SCAN-D4": 6.77, "B2GP-PLYP-D3(BJ)": 6.74, "CCSD(T)": 6.81}, {"member": "Zr(NH2)2(NMe2) (X = NH2, amido)", "ωB97M-V": 5.5, "PBE0-D3(BJ)": 5.5, "r²SCAN-D4": 5.53, "B2GP-PLYP-D3(BJ)": 5.48, "CCSD(T)": 5.57}, {"member": "Zr(NMe2)(OH)2 (X = OH, hydroxo)", "ωB97M-V": 5.85, "PBE0-D3(BJ)": 5.86, "r²SCAN-D4": 5.88, "B2GP-PLYP-D3(BJ)": 5.83, "CCSD(T)": 5.9}], "agreement": {"margin": 0.05, "all methods": {"on_each_member's_sign": {"agree": 4, "disagree": 0}, "on_each_pair's_order": {"agree": 6, "disagree": 0}}, "PBE0-D3(BJ) against ωB97M-V": {"on_each_member's_sign": {"agree": 4, "disagree": 0}, "on_each_pair's_order": {"agree": 6, "disagree": 0}, "mean_difference": -0.0025, "mean_absolute_difference_as_percent_of_the_mean_size": 0.3, "mean_absolute_difference_in_changes_between_members_as_percent_of_their_mean_size": 4.0}, "r²SCAN-D4 against ωB97M-V": {"on_each_member's_sign": {"agree": 4, "disagree": 0}, "on_each_pair's_order": {"agree": 6, "disagree": 0}, "mean_difference": 0.005, "mean_absolute_difference_as_percent_of_the_mean_size": 0.5, "mean_absolute_difference_in_changes_between_members_as_percent_of_their_mean_size": 5.5}, "B2GP-PLYP-D3(BJ) against ωB97M-V": {"on_each_member's_sign": {"agree": 4, "disagree": 0}, "on_each_pair's_order": {"agree": 6, "disagree": 0}, "mean_difference": -0.0325, "mean_absolute_difference_as_percent_of_the_mean_size": 0.5, "mean_absolute_difference_in_changes_between_members_as_percent_of_their_mean_size": 4.4}, "CCSD(T) against ωB97M-V": {"on_each_member's_sign": {"agree": 4, "disagree": 0}, "on_each_pair's_order": {"agree": 6, "disagree": 0}, "mean_difference": 0.035, "mean_absolute_difference_as_percent_of_the_mean_size": 0.6, "mean_absolute_difference_in_changes_between_members_as_percent_of_their_mean_size": 5.5}}}, {"quantity": "the adiabatic electron affinity, in eV", "methods_and_checks": ["Single points in PySCF, in a triple-zeta basis with diffuse functions (quadruple zeta for CCSD(T)), on ωB97X-D3(BJ) structures, with a shared spin–orbit shift and, unless the value is vertical, zero-point energy. A member may never have been made. Each ion has the lowest form that any start reached. Other isomers weren't searched for, and may lie lower. The check that follows covers only the members that are marked as within it. On 36 measured adiabatic electron affinities of transition metals' compounds (mostly oxides and carbonyls, with only two halides), ωB97M-V is off by a mean of 0.20 eV (9.8%), which passes the limit of 12% that was set beforehand, as do its trends."], "members": [{"member": "ZrF2(NMe2) (X = F)", "ωB97M-V": 0.57, "PBE0-D3(BJ)": 0.48, "r²SCAN-D4": 0.43, "B2GP-PLYP-D3(BJ)": 0.6, "CCSD(T)": 0.71}, {"member": "ZrCl2(NMe2) (X = Cl)", "ωB97M-V": 0.83, "PBE0-D3(BJ)": 0.67, "r²SCAN-D4": 0.62, "B2GP-PLYP-D3(BJ)": 0.79, "CCSD(T)": 0.91}, {"member": "Zr(NH2)2(NMe2) (X = NH2, amido)", "ωB97M-V": 0.1, "PBE0-D3(BJ)": 0.03, "r²SCAN-D4": 0.01, "B2GP-PLYP-D3(BJ)": 0.2, "CCSD(T)": 0.31}, {"member": "Zr(NMe2)(OH)2 (X = OH, hydroxo)", "note": "Zr(NMe2)(OH)2⁻ holds its electron so weakly that more diffuse functions might bind it markedly more.", "ωB97M-V": 0.17, "PBE0-D3(BJ)": 0.14, "r²SCAN-D4": 0.12, "B2GP-PLYP-D3(BJ)": 0.27, "CCSD(T)": 0.37}], "agreement": {"margin": 0.05, "all methods": {"on_each_member's_sign": {"agree": 3, "disagree": 0, "too_close_to_tell": 1}, "on_each_pair's_order": {"agree": 6, "disagree": 0}}, "PBE0-D3(BJ) against ωB97M-V": {"on_each_member's_sign": {"agree": 3, "disagree": 0, "too_close_to_tell": 1}, "on_each_pair's_order": {"agree": 6, "disagree": 0}, "mean_difference": -0.0875, "mean_absolute_difference_as_percent_of_the_mean_size": 21.0, "mean_absolute_difference_in_changes_between_members_as_percent_of_their_mean_size": 15.8}, "r²SCAN-D4 against ωB97M-V": {"on_each_member's_sign": {"agree": 3, "disagree": 0, "too_close_to_tell": 1}, "on_each_pair's_order": {"agree": 6, "disagree": 0}, "mean_difference": -0.122, "mean_absolute_difference_as_percent_of_the_mean_size": 29.3, "mean_absolute_difference_in_changes_between_members_as_percent_of_their_mean_size": 20.5}, "B2GP-PLYP-D3(BJ) against ωB97M-V": {"on_each_member's_sign": {"agree": 4, "disagree": 0}, "on_each_pair's_order": {"agree": 6, "disagree": 0}, "mean_difference": 0.0475, "mean_absolute_difference_as_percent_of_the_mean_size": 16.2, "mean_absolute_difference_in_changes_between_members_as_percent_of_their_mean_size": 18.9}, "CCSD(T) against ωB97M-V": {"on_each_member's_sign": {"agree": 4, "disagree": 0}, "on_each_pair's_order": {"agree": 6, "disagree": 0}, "mean_difference": 0.158, "mean_absolute_difference_as_percent_of_the_mean_size": 37.7, "mean_absolute_difference_in_changes_between_members_as_percent_of_their_mean_size": 17.4}}}, {"quantity": "the peak of the total cross section for ionisation by electrons, in Å²", "methods_and_checks": ["The binary-encounter-Bethe (BEB) model, on PySCF's Hartree–Fock orbitals with its threshold moved to DFT's ionisation energy, or on G₀W₀'s levels from ωB97X-D3(BJ). Both have core potentials beyond Ne. On 1 measured peak cross section of a transition metal's compound, BEB on Hartree–Fock's levels is off by 0.30 Å² (2.0%), but that is too few to judge."], "members": [{"member": "ZrF2(NMe2) (X = F)", "BEB on Hartree–Fock's levels": 13.2, "BEB on G₀W₀'s levels": 15.3}, {"member": "ZrCl2(NMe2) (X = Cl)", "BEB on Hartree–Fock's levels": 17.9, "BEB on G₀W₀'s levels": 20.3}, {"member": "Zr(NH2)2(NMe2) (X = NH2, amido)", "BEB on Hartree–Fock's levels": 18.2, "BEB on G₀W₀'s levels": 20.8}, {"member": "Zr(NMe2)(OH)2 (X = OH, hydroxo)", "BEB on Hartree–Fock's levels": 16.1, "BEB on G₀W₀'s levels": 18.6}], "agreement": {"BEB on G₀W₀'s levels against BEB on Hartree–Fock's levels": {"on_each_member's_sign": {"agree": 4, "disagree": 0}, "on_each_pair's_order": {"agree": 6, "disagree": 0}, "mean_difference": 2.4, "mean_absolute_difference_as_percent_of_the_mean_size": 14.7, "mean_absolute_difference_in_changes_between_members_as_percent_of_their_mean_size": 9.5}}}, {"quantity": "the mean static electronic polarisability, in Å³", "methods_and_checks": ["ωB97M-V without its VV10 term, in PySCF, with all electrons in x2c-TZVPPall and diffuse functions. The polarisability is the electronic part alone, from the dipole in small static fields. The check that follows covers only the members that are marked as within it. On 16 measured polarisabilities (of hydrides, halides, three metallocenes and OsO4), ωB97M-V is off by a mean of 0.31 Å³ (3.6%), which passes the limit of 6% that was set beforehand, as do its trends."], "members": [{"member": "ZrF2(NMe2) (X = F)", "ωB97M-V": 12.6}, {"member": "ZrCl2(NMe2) (X = Cl)", "ωB97M-V": 16.5}, {"member": "Zr(NH2)2(NMe2) (X = NH2, amido)", "ωB97M-V": 16.7}, {"member": "Zr(NMe2)(OH)2 (X = OH, hydroxo)", "ωB97M-V": 14.7}]}]}